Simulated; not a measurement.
{"formula": "Ca2IrCu3Ga4", "space_group": "P-4m2", "property": "Mössbauer parameters", "of": {"nucleus": "193Ir"}, "method": {"name": "r²SCAN", "program": "dft", "known_error": "These runs use's own PAW data, which differ from the ground state's."}, "notes": ["Spin–orbit coupling is left out, which can move the gradients at and beside Ir. In our tests it moved some heavy elements' by next to nothing, and Bi's in Bi₂Se₃ by over half."], "values": {"sites": {"Ir": {"isomer_shift_mm_per_s": 0.2, "quadrupole_splitting_mm_per_s": -0.77, "Vzz_1e21_V_per_m2": -4.96, "asymmetry": 0, "Vzz_axis": "along c"}}}, "structure": {"cell": {"a": 4.032, "c": 10.672}, "sites": [["Ca", "2g", 0, 0.5, 0.255], ["Ir", "1a", 0, 0, 0], ["Cu", "1b", 0.5, 0.5, 0], ["Cu", "2g", 0, 0.5, 0.6364], ["Ga", "1c", 0.5, 0.5, 0.5], ["Ga", "1d", 0, 0, 0.5], ["Ga", "2g", 0, 0.5, 0.8658]], "relaxed_in": "r²SCAN", "starting_structure": "a calculated one from the Alexandria database"}, "ground_state": {"method": "r²SCAN", "program": "dft", "energy_above_hull_meV_per_atom": 33, "magnetic_order": "none"}, "notes_on_the_results": {"notes": ["The parameters are for atoms at rest. Velocities are for the γ ray of 73 keV. The splitting has the sign of eQVzz, for the ground level's tabulated quadrupole moment Q of +751 mb (Stone, IAEA, INDC(NDS)-0833, 2021).", "By Löwdin's projections in the DFT code, Ir's d orbitals hold 8.16 electrons, and dxy + dx²−y² − (dxz + dyz)/2 − dz² is −0.09, with z along the axis of Vzz. These counts move charge from anions to cations, so they compare only between sites with like neighbours, and to about 0.03 electron. A positive imbalance makes Vzz more positive, but uneven p orbitals, which aren't counted, often outweigh it.", "The isomer shift is against Ir metal, from the density at the nucleus by a straight line that is fitted to the measured shifts of 7 sites. So few sites make the known error itself unsure, and five of them are complex ions, which we calculated in salts of our own choice."]}, "run_times": {"this_property": ["r²SCAN single point with electric field gradients (10 atoms, 2,250 k-points): 2.4 min on 4 vCPUs (Intel Xeon).", "r²SCAN single point with electric field gradients on a coarser k-mesh as a check (10 atoms, 1,024 k-points): 37 s on 4 vCPUs (Intel Xeon).", "r²SCAN single point (10 atoms, 486 k-points): 45 s on 4 vCPUs (Intel Xeon).", "Together these used 15 vCPU-minutes."]}}